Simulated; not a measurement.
{"film": "porous organosilicate glass (SiCOH) with two methyl groups to three Si", "gas": "HF", "method": "Plane-wave PAW DFT in VASP 6.6.1, at Γ, in fixed periodic cells with one neutral molecule or atom of the gas. The learned potential PET-MAD-S 1.6, with D3, proposed the sites and paths, and chose the optimiser's steps. Any structure here was then relaxed on r²SCAN+rVV10's own forces, with a cutoff of 400 eV and VASP's standard PAW datasets for most non-metals. Those settings also gave the vibrations, and leave multiple bonds such as N₂'s about 1% too long. Energies are single points at those structures, with more accurate datasets and a cutoff of 600 eV, in r²SCAN+rVV10, rev-vdW-DF2, PBE0-D3(BJ) and r²SCAN. The last lacks long-range dispersion, and any of them may prefer another site or path than the first's. Spin is assumed to be absent. Energies have no zero-point or thermal term, unless they say so.", "cells": "The film is modelled by 5 periodic cells, with no surface, which were chosen from 12 for a low energy and a wide gap. Each was built from chosen groups, with no dangling bond, by Wooten, Winer and Weaire's bond switching on our own rough springs, at a chosen 1.12 g/cm³ and around a pore about 1 nm wide, so its chemistry is assumed, and a deposited film has more defects. The learned potential PET-MAD-S 1.6 then relaxed each, with or without a brief anneal, and kept whichever of 50 or more local disturbances lowered it, and r²SCAN+rVV10 relaxed it to zero stress. This case tried 5 of them, with their atoms relaxed again in VASP.", "check_against_measurements": "This case has no verdict of its own. r²SCAN+rVV10's medians, with zero-point energy, were compared with measurements by marks that were set beforehand. Plain, melt-quenched amorphous SiO₂ passes, against silica glass. For He, Ne, H₂, O₂, Ar and N₂ the barriers to diffusion are off by 0.11 eV (14%) on average, and the permeabilities, at 200 to 1,000 °C, by a factor of 5. With Kr too, the permeabilities' activation energies are off by 0.16 eV (19%). Ar's barriers are too high, and O₂'s and N₂'s too low. SiO₂ of ordinary density that was built by bond switching is too open: its permeabilities are about 30 times too high, and their activation energies just miss their mark of 25%. A looser set of four barriers to diffusion, whose real films may differ from these cells, is off by 44%, and misses its mark of 35%. He's in amorphous ZrSiO₄ is within 1%, and water's is too low by under 10% in SiO₂ and by about a quarter in porous SiCOH, but H₂'s in hydrogenated carbon is six times too high. Against membranes that probably have pores or defects, with no mark, the activation energies of He and H₂ in SiC:H are six to eight times too high, and in the most methylated SiCOH, He's is about 20% too high and CO₂'s a third of the measured one. So a deposited film may pass a gas far more easily than these cells do.", "known_errors": "These are of the barrier to permeation in r²SCAN+rVV10, with percentages of the values' mean size. A case's cells scatter by 0.42 eV (37%) on average, as a standard deviation, so a median of five is itself rough. In cells of 22 films, nearly all of light elements, eight k-points or single points in a second code (our DFT code) each moved it by under 0.01 eV (under 1%) on average. Relaxing at the final settings moved it by 0.02 eV (1%), mostly through one cell that fell by a fifth. In the learned potential, eight copies of the cell with one molecule lowered it by 0.04 eV (3%) on average, and by up to 0.12 eV, in the 20 that converged. A harder search from another seed gave the same value, to 0.03 eV, in 24 of 28 cells, a lower one in two, a higher one in one, and no path in one. ", "film_alone": {"atoms_in_a_cell": {"Si": 27, "C": 18, "O": 45, "H": 54}, "density_g_per_cm3": 1.32, "median_gap_at_Γ_eV": {"r²SCAN+rVV10": 6.24, "rev-vdW-DF2": 5.26, "PBE0-D3(BJ)": 7.77, "r²SCAN": 6.38}}, "definitions": "A cell's path is the lowest that was found on which the gas can go on without end, in any one direction, through the periodic film. A window is a narrow place between two voids, and a top is a maximum of the energy along a path. The barrier to permeation is the highest top's energy minus the free gas's, and is negative where the whole path lies below that. The barrier to diffusion is that top's energy minus the cell's lowest site's, for a gas that has come to equilibrium among the sites. The gas has to stay whole, with no new covalent bond, though it may bind to a metal's ion, and H₂O, NH₃, HF and H₂ to any cation. Nothing here includes pinholes, cracks, grain boundaries, pores wider than a cell or transport after a reaction, any of which can carry far more in a real film. The potential searched the windows, dropping any hop in which the gas reacts, and it alone shows that a path joins up. DFT converged those of its tops that could be the highest, and their rivals, and then relaxed to both sides of the highest. A ring is a loop of the film's bonds at that top. The gas is followed in straight lines from the top to the minima on both sides, and may cross the smallest ring well before or after the top, which counts only if that ring is still whole. A larger ring is also named if one was found around the gas at the top. A top's lowest vibration is taken for the one along the path, and is left out. The gas's vibrations are harmonic, with the film held. One whose force constant is negative or under 0.05 eV/Å² is listed as soft, and is raised to that wherever it's used. The film's strain energy is that of its atoms as they stand, with the gas taken away, minus the relaxed film's. Two of the film's atoms count as bonded up to 0.33 Å beyond their covalent radii's sum, but not a metal to a metal, Si or Ge, nor two cations that only share an edge. A bond is listed as broken or made only if their distance also changes by more than 0.5 Å.", "cells_with_a_value": 5, "doubts": ["Some of these results are doubtful; see the notes after them."], "median_barrier_to_permeation_eV": {"r²SCAN+rVV10": -0.24, "rev-vdW-DF2": -0.19, "PBE0-D3(BJ)": -0.18, "r²SCAN": -0.15}, "methods_with_dispersion_agree_on_that": {"on_the_sign": true, "spread_eV": 0.06, "as_a_percent_of_r²SCAN+rVV10's": 25}, "median_barrier_to_diffusion_eV": {"r²SCAN+rVV10": 0.28, "rev-vdW-DF2": 0.29, "PBE0-D3(BJ)": 0.29, "r²SCAN": 0.27}, "r²SCAN+rVV10's_medians_with_the_gas's_zero-point_energy_eV": {"permeation": -0.2, "diffusion": 0.24}, "rough_permeability": {"about": "By transition-state theory at each cell's highest top alone: (kT/h) × (q_top/q_gas) × exp(−E/kT) × L²/(3V) ÷ RT. E is the barrier to permeation with no zero-point energy, L the path's repeat and V the cell's volume. q_top is the partition function of the gas's vibrations there, less the lowest, and q_gas the free ideal gas's in a unit volume, both from the bottoms of their wells. Every method takes r²SCAN+rVV10's vibrations. For a dilute gas, the flux through a film is this times the difference in pressure, divided by the thickness. It leaves out other paths and tops, tunnelling, the film's own motion and any change in the film on heating. It's therefore uncertain by a power of ten at best, and by many where the barrier is high, the film is cold or the cells differ. At 25 °C the median cell's lowest site would be half full at about 1e4 Pa, above which the gas isn't dilute and this may not hold.", "median_log10_of_mol_per_m_s_Pa": {"25 °C": {"r²SCAN+rVV10": -10.0, "rev-vdW-DF2": -11.1, "PBE0-D3(BJ)": -11.1, "r²SCAN": -11.5}, "200 °C": {"r²SCAN+rVV10": -11.2, "rev-vdW-DF2": -11.9, "PBE0-D3(BJ)": -11.9, "r²SCAN": -12.1}, "400 °C": {"r²SCAN+rVV10": -11.7, "rev-vdW-DF2": -12.2, "PBE0-D3(BJ)": -12.3, "r²SCAN": -12.4}}, "r²SCAN+rVV10's_in_each_cell": {"25 °C": [-9.1, -10.3, -10.0, -10.8, -9.4], "200 °C": [-10.6, -11.5, -11.2, -11.7, -10.9], "400 °C": [-11.3, -12.1, -11.7, -12.1, -11.6]}}, "by_cell": {"cell 1": {"search": "The potential tried 75 windows and relaxed 104 hops among 140 sites, in 53,284 force calls. The path repeats after 13.1 Å. DFT was run at 6 of its 10 tops, and at 10 of rival paths.", "highest_top": {"energy_above_the_free_gas_eV": {"r²SCAN+rVV10": -0.28, "rev-vdW-DF2": -0.23, "PBE0-D3(BJ)": -0.24, "r²SCAN": -0.19}, "r²SCAN+rVV10": {"it_is": "the highest of a few structures that were relaxed across the path, as no saddle converged near the proposed one", "zero-point_energy_above_the_free_gas's_eV": 0.03, "gas's_wavenumbers_per_cm": [50, 80, 100, 320, 4010], "gas's_bonds_Å": [0.934], "nearest_contacts_Å": "F···H 2.40, H···H 2.50, H···H 2.64, H···O 2.76, H···O 2.77, H···C 2.88", "gas's_Bader_charge": -0.01, "from_its_centre_to_the_untouched_film's_nearest_atom_Å": 2.25, "film's_largest_move_Å": "H 0.62", "film's_strain_energy_eV": 0.04, "film's_bonds_changed": "none", "gas's_atoms_from_its_centre_Å": "F -0.04 0.03 -0.01; H 0.69 -0.55 0.10", "film's_atoms_within_4_Å_of_that_centre": "H 0.19 1.30 2.03; H 0.02 -1.30 -2.35; H 0.61 -2.62 -1.32; H -2.84 -0.81 -0.95; C 0.71 -2.15 -2.30; O 0.59 -2.26 2.28; O 2.93 -0.52 -1.52; O -1.47 -2.94 0.85; C -0.14 1.58 3.03; H -0.33 0.65 3.59; H -3.66 -0.71 0.62; H -1.08 2.12 2.94; C -3.54 -1.32 -0.28; Si -0.89 -2.94 2.37; H -2.12 -0.96 3.14; Si 2.44 -1.63 -2.62"}}, "barrier_to_diffusion_eV": {"r²SCAN+rVV10": 0.23, "rev-vdW-DF2": 0.25, "PBE0-D3(BJ)": 0.21, "r²SCAN": 0.23}, "the_step_across_that_top_in_r²SCAN+rVV10": {"gas's_move_Å": 3.7, "film's_largest_move_Å": 0.7, "smallest_ring_found_that_the_gas_passes_through": "our search found none, but can miss a large one", "top_above_the_minima_on_its_two_sides,_at_the_relaxations'_settings_eV": [0.26, 0.2]}}, "cell 2": {"search": "The potential tried 74 windows and relaxed 90 hops among 91 sites, in 46,822 force calls. The path repeats after 13.3 Å. DFT was run at 7 of its 14 tops, and at 9 of rival paths.", "highest_top": {"energy_above_the_free_gas_eV": {"r²SCAN+rVV10": -0.24, "rev-vdW-DF2": -0.19, "PBE0-D3(BJ)": -0.18, "r²SCAN": -0.14}, "r²SCAN+rVV10": {"it_is": "a converged saddle", "zero-point_energy_above_the_free_gas's_eV": 0.03, "gas's_wavenumbers_per_cm": [80, 90, 120, 430, 3940], "gas's_bonds_Å": [0.937], "nearest_contacts_Å": "H···H 2.25, H···O 2.29, F···H 2.35, H···O 2.52, H···H 2.52, H···Si 2.67", "gas's_Bader_charge": -0.02, "from_its_centre_to_the_untouched_film's_nearest_atom_Å": 2.18, "film's_largest_move_Å": "H 0.56", "film's_strain_energy_eV": 0.08, "film's_bonds_changed": "none", "gas's_atoms_from_its_centre_Å": "F -0.02 0.03 0.03; H 0.36 -0.60 -0.55", "film's_atoms_within_4_Å_of_that_centre": "H -0.44 -0.78 2.20; H 0.80 -2.35 0.80; H -0.43 0.92 -2.41; H -2.74 -1.05 0.37; O -0.18 -2.11 -2.18; O 2.11 -1.00 -2.31; H 0.68 1.72 2.76; C 1.14 -3.15 0.14; C -0.10 0.50 -3.36; C -0.36 -1.42 3.08; Si 0.70 -1.13 -3.15; H 2.14 -2.88 -0.23; H 0.60 -1.95 3.04; Si -0.04 -3.44 -1.24; H -2.46 -1.52 -2.66; C -3.46 -1.87 0.24"}}, "barrier_to_diffusion_eV": {"r²SCAN+rVV10": 0.29, "rev-vdW-DF2": 0.29, "PBE0-D3(BJ)": 0.29, "r²SCAN": 0.29}, "the_step_across_that_top_in_r²SCAN+rVV10": {"gas's_move_Å": 2.4, "film's_largest_move_Å": 0.6, "smallest_ring_found_that_the_gas_passes_through": "our search found none, but can miss a large one", "top_above_the_minima_on_its_two_sides,_at_the_relaxations'_settings_eV": [0.25, 0.19]}}, "cell 3": {"search": "The potential tried 72 windows and relaxed 87 hops among 111 sites, in 49,411 force calls. The path repeats after 18.1 Å. DFT was run at 5 of its 17 tops, and at 10 of rival paths.", "highest_top": {"energy_above_the_free_gas_eV": {"r²SCAN+rVV10": -0.24, "rev-vdW-DF2": -0.17, "PBE0-D3(BJ)": -0.16, "r²SCAN": -0.15}, "r²SCAN+rVV10": {"it_is": "a converged saddle", "zero-point_energy_above_the_free_gas's_eV": 0.04, "gas's_wavenumbers_per_cm": [70, 90, 100, 450, 3960], "gas's_bonds_Å": [0.936], "nearest_contacts_Å": "H···O 2.27, H···O 2.38, F···H 2.64, H···O 2.82, H···Si 2.84, H···H 3.03", "gas's_Bader_charge": -0.02, "from_its_centre_to_the_untouched_film's_nearest_atom_Å": 2.59, "film's_largest_move_Å": "H 0.16", "film's_strain_energy_eV": 0.03, "film's_bonds_changed": "none", "gas's_atoms_from_its_centre_Å": "F 0.03 0.02 -0.04; H -0.48 -0.35 0.66", "film's_atoms_within_4_Å_of_that_centre": "H -0.34 -2.39 -1.06; O 0.55 -1.48 2.48; O -2.03 0.33 2.16; O 0.37 1.12 2.91; H -2.11 -2.25 -1.06; Si -1.13 1.61 2.60; O -1.17 2.72 1.42; H 2.96 0.19 1.49; C -1.25 -2.67 -1.60; Si 1.28 -0.20 3.21; H -1.22 -2.19 -2.59; H 2.58 -2.70 1.13; Si -0.48 -2.68 2.81; C 2.97 0.04 2.58; O -0.61 -3.62 1.49"}}, "barrier_to_diffusion_eV": {"r²SCAN+rVV10": 0.28, "rev-vdW-DF2": 0.32, "PBE0-D3(BJ)": 0.3, "r²SCAN": 0.27}, "the_step_across_that_top_in_r²SCAN+rVV10": {"gas's_move_Å": 5.8, "film's_largest_move_Å": 0.3, "smallest_ring_found_that_the_gas_passes_through": "our search found none, but can miss a large one", "top_above_the_minima_on_its_two_sides,_at_the_relaxations'_settings_eV": [0.23, 0.17]}}, "cell 4": {"search": "The potential tried 72 windows and relaxed 89 hops among 130 sites, in 54,989 force calls. The path repeats after 18.2 Å. DFT was run at 8 of its 26 tops, and at 8 of rival paths.", "highest_top": {"energy_above_the_free_gas_eV": {"r²SCAN+rVV10": -0.19, "rev-vdW-DF2": -0.17, "PBE0-D3(BJ)": -0.17, "r²SCAN": -0.12}, "r²SCAN+rVV10": {"zero-point_energy_above_the_free_gas's_eV": 0.03, "gas's_wavenumbers_per_cm": [60, 80, 250, 300, 3960], "gas's_bonds_Å": [0.935], "nearest_contacts_Å": "H···H 1.92, H···H 2.00, H···C 2.34, F···H 2.57, H···H 2.85, F···H 3.05", "gas's_Bader_charge": -0.02, "from_its_centre_to_the_untouched_film's_nearest_atom_Å": 2.56, "film's_largest_move_Å": "H 0.22", "film's_strain_energy_eV": 0.03, "film's_bonds_changed": "none", "gas's_atoms_from_its_centre_Å": "F -0.03 0.01 0.04; H 0.55 -0.20 -0.67", "film's_atoms_within_4_Å_of_that_centre": "H -1.67 -1.90 0.52; H 1.89 0.72 -1.83; H 1.39 -0.98 -2.20; H -2.91 0.74 0.71; C 2.14 -0.19 -2.38; H -0.36 1.00 -3.09; H 2.73 1.36 1.41; H -0.94 -1.26 3.08; C -2.10 -2.85 0.19; H -1.30 -3.41 -0.30"}}, "barrier_to_diffusion_eV": {"r²SCAN+rVV10": 0.36, "rev-vdW-DF2": 0.36, "PBE0-D3(BJ)": 0.33, "r²SCAN": 0.35}, "the_step_across_that_top_in_r²SCAN+rVV10": {"gas's_move_Å": 4.5, "film's_largest_move_Å": 0.4, "smallest_ring_found_that_the_gas_passes_through": "our search found none, but can miss a large one", "top_above_the_minima_on_its_two_sides,_at_the_relaxations'_settings_eV": [0.32, 0.23]}}, "cell 5": {"search": "The potential tried 73 windows and relaxed 98 hops among 86 sites, in 51,135 force calls. The path repeats after 11.5 Å. DFT was run at 9 of its 12 tops, and at 4 of rival paths.", "highest_top": {"energy_above_the_free_gas_eV": {"r²SCAN+rVV10": -0.28, "rev-vdW-DF2": -0.23, "PBE0-D3(BJ)": -0.22, "r²SCAN": -0.19}, "r²SCAN+rVV10": {"it_is": "a converged saddle", "zero-point_energy_above_the_free_gas's_eV": 0.03, "gas's_wavenumbers_per_cm": [50, 100, 130, 320, 3960], "gas's_bonds_Å": [0.936], "nearest_contacts_Å": "H···H 2.10, H···H 2.14, H···C 2.38, F···H 2.42, H···O 2.59, F···H 2.74", "gas's_Bader_charge": -0.02, "from_its_centre_to_the_untouched_film's_nearest_atom_Å": 2.26, "film's_largest_move_Å": "H 0.40", "film's_strain_energy_eV": 0.05, "film's_bonds_changed": "none", "gas's_atoms_from_its_centre_Å": "F 0.02 0.03 -0.04; H -0.29 -0.47 0.69", "film's_atoms_within_4_Å_of_that_centre": "H 1.01 1.83 1.23; H -0.93 2.51 -0.69; H 2.76 -0.26 -0.07; H -2.06 -1.60 1.11; H -0.52 -2.39 1.52; H -1.92 1.11 -1.99; O -0.64 0.26 3.15; C -1.51 -2.13 1.90; C 0.83 2.42 2.13; O -2.04 2.12 1.96; Si -0.74 1.87 2.91; O 1.74 -3.17 -0.30; C 3.56 -0.98 -0.25; C -1.47 3.44 -0.50; Si -1.47 -1.11 3.44; Si 2.90 -2.42 -1.18; O 2.27 -1.95 -2.60; H 1.67 2.28 2.81"}}, "barrier_to_diffusion_eV": {"r²SCAN+rVV10": 0.23, "rev-vdW-DF2": 0.27, "PBE0-D3(BJ)": 0.25, "r²SCAN": 0.25}, "the_step_across_that_top_in_r²SCAN+rVV10": {"gas's_move_Å": 1.1, "film's_largest_move_Å": 0.7, "top_above_the_minima_on_its_two_sides,_at_the_relaxations'_settings_eV": [0.18, 0.1]}}}, "notes_on_the_results": {"doubts": ["The search in cell 2 stopped at its limit, so a lower path is more likely to have been missed there.", "The search in cell 3 stopped at its limit, so a lower path is more likely to have been missed there.", "The search in cell 4 stopped at its limit, so a lower path is more likely to have been missed there.", "In cell 5, r²SCAN+rVV10 confirmed no saddle at 1 of the path's tops, and slid well aside and below the proposal there, so the value may be too low.", "The search in cell 5 stopped at its limit, so a lower path is more likely to have been missed there."]}, "run_times": ["r²SCAN+rVV10 relaxation and vibrations of the free gas, in VASP (2 atoms): 341 s on 16 vCPUs (Intel Xeon).", "single points in r²SCAN+rVV10, then rev-vdW-DF2, then r²SCAN, then PBE0-D3(BJ), in VASP, 16 runs (2 to 146 atoms): 238 to 2,682 s each on 16 vCPUs (AMD EPYC, Intel Xeon).", "r²SCAN+rVV10 relaxation of the film alone, in VASP, 7 runs (144 atoms): 348 to 1,254 s each on 16 vCPUs (AMD EPYC, Intel Xeon).", "the search for sites and paths with the learned potential PET-MAD-S 1.6, 5 runs (146 atoms): 8,120 to 11,006 s each on 16 vCPUs (AMD EPYC).", "r²SCAN+rVV10 relaxation of the gas at a site, in VASP, 20 runs (146 atoms): 326 to 975 s each on 16 vCPUs (AMD EPYC, Intel Xeon).", "r²SCAN+rVV10 search for the saddle at a top, in VASP, 76 runs (146 atoms): 444 to 5,713 s each on 16 vCPUs (AMD EPYC, Intel Xeon).", "r²SCAN+rVV10 relaxations from both sides of the highest top, in VASP, 5 runs (146 atoms): 1,290 to 2,082 s each on 16 vCPUs (AMD EPYC, Intel Xeon).", "single points in r²SCAN+rVV10, in VASP, 10 runs (144 atoms): 388 to 876 s each on 16 vCPUs (AMD EPYC, Intel Xeon).", "r²SCAN+rVV10 vibrations of the gas in the held film, in VASP, 10 runs (146 atoms): 978 to 1,911 s each on 16 vCPUs (AMD EPYC, Intel Xeon)."]}